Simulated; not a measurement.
{"step": "cyclo[C(CH3)(NCH3)N(CH3)SiH]* → SiHN(C(CH3)(NCH3))(CH3)*", "face": "NiSi(010)", "about": "Part of a network of reactions for the thermal atomic layer deposition of NiSi on itself. The slab was cut from the crystal at rev-vdW-DF2's lattice (a = 5.156, b = 3.364, c = 5.600 Å), and is 6.7 Å thick, with its lowest 40% of atoms held and Ni and Si outermost. In rev-vdW-DF2 its surface energy is 16% above that of the lowest face that was tried, (111), at chemical potentials midway between those of the film's equilibria with its two neighbouring solids. In rev-vdW-DF2's tests of this slab with Cl, CO and an adatom, a finer k-mesh than the energies' moved an energy of adsorption by up to 0.01 eV (0.9%), a wider cell (where the site was the same) by 0.05 eV (3.9%), and more held layers by 0.03 eV (2.3%), where the percentages are of those energies' mean size. Large adsorbates in the wide cell also shift the top atoms sideways, by up to 0.5 Å, which those tests don't cover. ", "method": "Plane-wave PAW DFT in our DFT code. rev-vdW-DF2 made the structures and vibrations, from starts that learned potentials proposed, and r²SCAN+rVV10, optB88-vdW and RPBE are single points on those structures. optB88-vdW is close kin to rev-vdW-DF2, so their agreement shows little, and RPBE has no dispersion, so it binds large fragments too weakly. A star marks what is adsorbed. Each fragment is alone in its cell on a clean face, where a film that grows is crowded and rough. Energies are electronic, with no zero-point energy unless they say so. The slab is Ni40Si40, with its lowest 32 atoms held, in a cell of 1.16 nm² by 25 Å, with a dipole correction. Its k-mesh is 2×2 shifted for structures and 3×3 shifted for energies, which are extrapolated from a Gaussian smearing of 0.2 eV. Each energy had a search for lower electronic states. rev-vdW-DF2's also tested for a magnet, and the other methods have spin only where it found one. Wavenumbers are with the slab held still, so by the reduced mass the stretch of a bond to one of its atoms is too low, by up to about half where that atom is much the lighter. Reactants and products are each at their lowest found, and apart, from runs that aren't among those timed here. Atoms count as bonded within 1.22 times the sum of their covalent radii plus 0.1 Å, and hollows of different stacking aren't told apart.", "search": "The learned potential PET-MAD began 18 scans and 40 guesses with the bonds half made, and refined the lowest, which it also tried at 24 other places. Another learned potential climbed from 32 copies of the lowest tops. DFT tried 2 of the lowest paths, and a lower one may exist. Moves between sites and conformers are taken to be faster than the step. One calculator jumped between all these structures, which is the likely cause of any warning on its trajectory's energy.", "known_errors": ["Against 15 barriers of small molecules on Ru, Rh, Ir and NiAl, derived from measurements (three are those of functionals that match molecular beams, one of them RPBE), the mean absolute error was 0.41 eV (46% of the mean size) in rev-vdW-DF2, 0.50 (55%) in r²SCAN+rVV10, 0.35 (39%) in optB88-vdW and 0.16 (18%) in RPBE. On average rev-vdW-DF2 put the 7 from the gas 0.56 eV (77%) too low, the 5 splittings on the surface 0.29 eV (31%) too low and the 3 recombinations 0.28 eV (22%) too high. In rev-vdW-DF2, 29 differences between them of over 0.2 eV (0.87 on average) were 58% off, and 86% had the right sign. So rev-vdW-DF2 missed our pass mark (0.2 eV and 25%, with differences under 50% off and 85% right in sign). RPBE met it. Trends between faces are barely tested. No measured case had a halogen, a precursor or a large ligand, or was on Mo or a silicide.", "A random 162 steps were searched again on PET-MAD alone, about three times as hard and from another seed. In rev-vdW-DF2 its top was over 0.1 eV lower (about 14% of a typical barrier) in 24, and that much higher in 11. Only 10 of the lower ones were converged saddles that lead to the products, and those were at most 0.5 eV lower.", "As a test of the program alone, VASP made r²SCAN+rVV10 single points on the same structures for 1099 steps of smaller fragments without spin. Its barriers differed from our DFT code's by a mean 0.004 eV (0.6% of their mean size), and by at most 0.03."], "outcome": "The top is a saddle that was converged on DFT's forces, with a negative curvature along its mode. DFT relaxations from its two sides gave the structures before and after it. Those could stop at 0.05 eV/Å, so either may be a shelf and no true minimum.", "top_above_the_reactants_eV": {"rev-vdW-DF2": 0.11, "r²SCAN+rVV10": 0.16, "optB88-vdW": 0.15, "RPBE": 0.11, "range": "0.05 eV, 38% of their mean size (0.05 eV without RPBE)"}, "reaction_energy_eV": {"rev-vdW-DF2": -0.63, "r²SCAN+rVV10": -0.7, "optB88-vdW": -0.65, "RPBE": -0.5, "range": "0.20 eV, 32% of their mean size (0.07 eV without RPBE)", "signs": "agree"}, "rates": {"about": "By transition-state theory, at kT/h over the highest in free energy of the top and the two sides, with no tunnelling, diffusion or count of equivalent paths. Where two fragments meet, a constant is per site, and is to be multiplied by both coverages. The adsorbate's atoms vibrate harmonically on a rigid slab, with imaginary modes and those under 50 cm⁻¹ raised to that, which understates the entropy of what is loosely bound.", "°C": [200, 300, 400], "forward": {"rev-vdW-DF2_zero_point_change_to_the_top_eV": -0.01, "rev-vdW-DF2_prefactor_over_the_top_at_300_°C_per_s": "5.8e+12", "log10_rate_constant_per_s": {"rev-vdW-DF2": [11.6, 11.9, 12.0], "r²SCAN+rVV10": [11.1, 11.4, 11.6], "optB88-vdW": [11.3, 11.6, 11.8], "RPBE": [11.7, 11.9, 12.0], "range": [0.6, 0.5, 0.4], "range_without_RPBE": [0.5, 0.5, 0.4]}}, "backward": {"rev-vdW-DF2_zero_point_change_to_the_top_eV": -0.03, "rev-vdW-DF2_prefactor_over_the_top_at_300_°C_per_s": "1.8e+13", "log10_rate_constant_per_s": {"rev-vdW-DF2": [5.6, 7.0, 8.0], "r²SCAN+rVV10": [4.4, 5.9, 7.1], "optB88-vdW": [5.1, 6.6, 7.6], "RPBE": [7.0, 8.2, 9.0], "range": [2.6, 2.3, 1.9], "range_without_RPBE": [1.2, 1.1, 0.9]}}}, "in_rev-vdW-DF2": {"apart": {"cyclo[C(CH3)(NCH3)N(CH3)SiH]*": "N to 1 Si (×2); Si to 2 Ni", "SiHN(C(CH3)(NCH3))(CH3)*": "N to 1 Si; C to 1 Si; N to 1 Ni; Si to 2 Ni and 1 Si"}, "along_the_path": {"before": {"eV_against_the_top_on_the_structures_mesh": -0.11, "parting_C6–Si11_Å": 1.95, "bonded": "N to 1 Si (×2); Si to 2 Ni"}, "top": {"eV_against_the_top_on_the_structures_mesh": 0.0, "parting_C6–Si11_Å": 2.2, "bonded": "N to 1 Si (×2); Si to 2 Ni and 1 Si"}, "after": {"eV_against_the_top_on_the_structures_mesh": -0.76, "parting_C6–Si11_Å": 3.0, "bonded": "N to 1 Si (×2); Si to 2 Ni and 1 Si"}}, "at_the_top": {"bonds_to_the_slab_Å": {"N5–Si(s)": [1.83], "Si11–Ni(s)": [2.23, 2.54], "Si11–Si(s)": [2.75], "N13–Si(s)": [1.93]}, "own_bonds_Å": {"C1–N5": 1.47, "N5–C6": 1.39, "C6–C7": 1.51, "C6–Si11": 2.2, "Si11–H12": 1.5, "C6–N13": 1.48, "Si11–N13": 1.93, "N13–C14": 1.49}, "bader_charge_e": -0.79, "bader_charges_e": {"C1": 0.32, "N5": -1.34, "C6": 0.48, "C7": 0.04, "Si11": 1.37, "N13": -1.48, "C14": 0.28}, "work_function_eV": {"clean": 5.01, "with_it": 3.82}, "d_band_centre_of_the_bonded_atoms_when_clean_eV": -1.77, "largest_move_of_a_slab_atom_Å": 0.15, "wavenumbers_cm-1": "267i 83 98 116 135 198 208 228 240 248 255 283 341 358 414 442 454 517 552 604 718 760 888 984 989 1053 1076 1086 1095 1124 1181 1262 1353 1385 1401 1405 1411 1425 1431 1441 1464 2063 2889 2901 2913 2950 2993 2997 3027 3044 3069", "structure_Å": "C1 0.00 0.00 2.51; H2 -0.75 -0.11 3.31; H3 1.01 -0.02 2.95; H4 -0.08 -0.88 1.85; N5 -0.24 1.21 1.71; C6 -0.14 2.42 2.40; C7 -0.17 2.38 3.90; H8 0.57 1.66 4.27; H9 -1.16 2.07 4.28; H10 0.08 3.35 4.34; Si11 1.16 4.00 1.60; H12 1.39 4.67 2.93; N13 -0.72 3.63 1.76; C14 -1.55 4.50 2.64; H15 -2.47 3.98 2.93; H16 -0.99 4.82 3.52; H17 -1.82 5.40 2.06; Si(s) 0.56 1.16 0.06; Si(s) 0.52 6.19 0.06; Ni(s) 2.11 2.82 -0.04; Ni(s) 2.65 5.27 -0.02; Si(s) -1.53 3.61 0.01"}}, "run_times": ["a search for a fragment's poses with the learned potential PET-MAD (97 atoms): 1,063 s on 16 vCPUs (Intel Xeon).", "a search for a step's saddles with the learned potential PET-MAD (97 atoms): 1,009 s on 16 vCPUs (AMD EPYC).", "rev-vdW-DF2 search for a saddle and its ends in our DFT code, with the learned potential PET-MAD choosing the steps (97 atoms): 1,903 s on 16 vCPUs (Intel Xeon).", "rev-vdW-DF2 relaxation of a slab in our DFT code (80 atoms): 40 s on 16 vCPUs (Intel Xeon).", "rev-vdW-DF2 single point on a slab in our DFT code, with a search for lower electronic states, 3 runs (80 to 97 atoms): 38 to 545 s each on 16 vCPUs (AMD EPYC, Intel Xeon).", "r²SCAN+rVV10 single point on a slab in our DFT code, with a search for lower electronic states, 2 runs (80 to 97 atoms): 148 to 477 s each on 16 vCPUs (AMD EPYC, Intel Xeon).", "optB88-vdW single point on a slab in our DFT code, with a search for lower electronic states, 2 runs (80 to 97 atoms): 35 to 112 s each on 16 vCPUs (AMD EPYC, Intel Xeon).", "RPBE single point on a slab in our DFT code, with a search for lower electronic states, 2 runs (80 to 97 atoms): 28 to 45 s each on 16 vCPUs (AMD EPYC).", "searches for saddles and their ends with a learned potential, and not DFT (97 atoms): 42 s on one shared H100.", "rev-vdW-DF2 force constants of an adsorbate by finite differences in our DFT code, 3 runs (97 atoms): 541 to 1,142 s each on 16 vCPUs (AMD EPYC, Intel Xeon)."]}